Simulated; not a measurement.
{"formula": "Bi2Cu3O8", "space_group": "P2_1/c", "property": "magnetic ground state among collinear orders", "method": {"name": "r²SCAN+U (U = 3 eV on Cu)", "program": "dft", "known_error": "It can choose the wrong order, or give one to a crystal that really has none, and on three antiferromagnets of divalent Cu in our tests, r²SCAN with a U made the strongest coupling 1.3 to 1.9 times the measured one. Its competing phases and elements may have used one too. Put on one zero, their energies agreed within 0.13 meV per atom in nine of ten, but about one magnetic run in fifty ended in another state."}, "notes": ["The values leave out spin–orbit coupling."], "caution": "Some of these results are doubtful; see the notes after them.", "values": {"magnetic_order": "none", "kind_of_order_is_decided_in_this_method": true, "net_moment_μB_per_formula_unit": 0.0}, "structure": {"cell": {"a": 5.567, "b": 11.413, "c": 5.479, "beta": 110.61}, "sites": [["Bi", "4e", 0.2842, 0.0985, 0.5794], ["Cu", "2a", 0, 0, 0], ["Cu", "4e", 0.2397, 0.7389, 0.2646], ["O", "4e", -0.0007, 0.2463, 0.5684], ["O", "4e", 0.1261, 0.5418, 0.2464], ["O", "4e", 0.3197, 0.5078, 0.7603], ["O", "4e", 0.4796, 0.7517, 0.0965]], "relaxed_in": "r²SCAN+U (U = 3 eV on Cu)", "starting_structure": "a guess, made by putting other elements into another crystal's structure, and relaxing or resizing it with learned potentials"}, "ground_state": {"method": "r²SCAN+U", "program": "dft", "energy_above_hull_meV_per_atom": 131}, "notes_on_the_results": {"notes": ["Learned potentials relaxed some other structures of this formula and put them higher, and DFT didn't calculate them, so one may still be lower.", "No lower state came from starting with parallel or opposed spins.", "The crystal comes out as a metal with its U, which suits insulators: a U favours moments, and an order of charges or orbitals that would open a gap can be missed."]}}